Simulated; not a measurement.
{"series": "GaN with n La on cation sites, in a cell of 48 formula units, as a film at -3% strain", "what_changes": "the number n", "about": "These values are gathered from the members' own records, and the series may have further members that aren't given here. A pair of members is compared in the methods that have both. The methods disagree on it if two put it in opposite orders, each by more than any stated margin, and it's otherwise too close to tell if one is within that margin. Signs are counted likewise. A percentage is null where the mean size is within the margin. Agreement between methods doesn't show that they're right.", "quantities": [{"quantity": "the wurtzite phase's gap, in eV", "methods_and_checks": ["DFT, from structures that the learned potential PET-MAD proposed. Each semilocal functional has its own relaxations, and any other method is a single point on those of r²SCAN+rVV10. A film is a bulk cell, strained from its own composition's stress-free wurtzite phase. The gap counts a defect's level. The nearest checks against measurements follow. The HSE06 gap, against AlScN, AlBN, AlYN and ZnMgO films: 12% off on 13 values (mark 10%); the changes are 39% off; 7 of 8 go the right way. This missed our marks."], "members": [{"member": "n = 0 (Ga48N48)", "r²SCAN+rVV10": 2.44, "r²SCAN": 2.45, "PBEsol": 1.95, "LDA": 2.18, "HSE06": 3.37, "G₀W₀@r²SCAN": 3.74}, {"member": "n = 4 (Ga44La4N48)", "r²SCAN+rVV10": 1.97, "r²SCAN": 1.98, "PBEsol": 1.52, "LDA": 1.69, "HSE06": 2.9}, {"member": "n = 8 (Ga40La8N48)", "r²SCAN+rVV10": 1.64, "r²SCAN": 1.65, "PBEsol": 1.2, "LDA": 1.34, "HSE06": 2.52}, {"member": "n = 16 (Ga32La16N48)", "r²SCAN+rVV10": 1.61, "r²SCAN": 1.63, "PBEsol": 1.2, "LDA": 1.31, "HSE06": 2.38}], "agreement": {"margin": 0.03, "all methods": {"on_each_member's_sign": {"agree": 4, "disagree": 0}, "on_each_pair's_order": {"agree": 5, "disagree": 0, "too_close_to_tell": 1}}, "r²SCAN against r²SCAN+rVV10": {"on_each_member's_sign": {"agree": 4, "disagree": 0}, "on_each_pair's_order": {"agree": 5, "disagree": 0, "too_close_to_tell": 1}, "mean_difference": 0.0125, "mean_absolute_difference_as_percent_of_the_mean_size": 0.7, "mean_absolute_difference_in_changes_between_members_as_percent_of_their_mean_size": 1.1}, "PBEsol against r²SCAN+rVV10": {"on_each_member's_sign": {"agree": 4, "disagree": 0}, "on_each_pair's_order": {"agree": 5, "disagree": 0, "too_close_to_tell": 1}, "mean_difference": -0.448, "mean_absolute_difference_as_percent_of_the_mean_size": 23.4, "mean_absolute_difference_in_changes_between_members_as_percent_of_their_mean_size": 8.9}, "LDA against r²SCAN+rVV10": {"on_each_member's_sign": {"agree": 4, "disagree": 0}, "on_each_pair's_order": {"agree": 5, "disagree": 0, "too_close_to_tell": 1}, "mean_difference": -0.285, "mean_absolute_difference_as_percent_of_the_mean_size": 14.9, "mean_absolute_difference_in_changes_between_members_as_percent_of_their_mean_size": 5.0}, "HSE06 against r²SCAN+rVV10": {"on_each_member's_sign": {"agree": 4, "disagree": 0}, "on_each_pair's_order": {"agree": 5, "disagree": 0, "too_close_to_tell": 1}, "mean_difference": 0.877, "mean_absolute_difference_as_percent_of_the_mean_size": 45.8, "mean_absolute_difference_in_changes_between_members_as_percent_of_their_mean_size": 18.8}}}, {"quantity": "the barrier to uniform reversal by the layered hexagonal structure, in meV per formula unit", "methods_and_checks": ["DFT, from structures that the learned potential PET-MAD proposed. Each semilocal functional has its own relaxations, and any other method is a single point on those of r²SCAN+rVV10. A film is a bulk cell, strained from its own composition's stress-free wurtzite phase. A barrier is its top over the starting state, so it leaves out the larger climb from any lower structure on the way. Barriers have no measured values. The nearest checks against measurements follow, for r²SCAN+rVV10. The steepest slope of a uniform reversal's energy against its polarisation, in stress-free cells, against alloy films' coercive fields: 4.0 times as large on 9 values (mark 50%). This missed our marks. In clamped AlScN it's 6 times. Films switch by nuclei and moving walls. That slope's relative changes, against those of coercive fields: the changes are 39% off; 12 of 14 go the right way. This met our marks."], "members": [{"member": "n = 0 (Ga48N48)", "note": "Its own record lists a doubt. The single point of the top of the route by the layered hexagonal structure gave no value in RPA.", "r²SCAN+rVV10": 720.8, "r²SCAN": 693.8, "PBEsol": 677.0, "LDA": 717.5, "HSE06": 696.8}, {"member": "n = 4 (Ga44La4N48)", "r²SCAN+rVV10": 560.3, "r²SCAN": 531.0, "PBEsol": 528.9, "LDA": 561.6, "HSE06": 536.6}, {"member": "n = 8 (Ga40La8N48)", "r²SCAN+rVV10": 467.5, "r²SCAN": 439.6, "PBEsol": 441.0, "LDA": 467.0, "HSE06": 447.1}, {"member": "n = 16 (Ga32La16N48)", "note": "No value, as the reversed state had 1 of its 24 columns turn back."}], "agreement": {"margin": 2.0, "all methods": {"on_each_member's_sign": {"agree": 3, "disagree": 0}, "on_each_pair's_order": {"agree": 3, "disagree": 0}}, "r²SCAN against r²SCAN+rVV10": {"on_each_member's_sign": {"agree": 3, "disagree": 0}, "on_each_pair's_order": {"agree": 3, "disagree": 0}, "mean_difference": -28.1, "mean_absolute_difference_as_percent_of_the_mean_size": 4.8, "mean_absolute_difference_in_changes_between_members_as_percent_of_their_mean_size": 0.9}, "PBEsol against r²SCAN+rVV10": {"on_each_member's_sign": {"agree": 3, "disagree": 0}, "on_each_pair's_order": {"agree": 3, "disagree": 0}, "mean_difference": -33.9, "mean_absolute_difference_as_percent_of_the_mean_size": 5.8, "mean_absolute_difference_in_changes_between_members_as_percent_of_their_mean_size": 6.8}, "LDA against r²SCAN+rVV10": {"on_each_member's_sign": {"agree": 3, "disagree": 0}, "on_each_pair's_order": {"agree": 3, "disagree": 0}, "mean_difference": -0.833, "mean_absolute_difference_as_percent_of_the_mean_size": 0.3, "mean_absolute_difference_in_changes_between_members_as_percent_of_their_mean_size": 1.8}, "HSE06 against r²SCAN+rVV10": {"on_each_member's_sign": {"agree": 3, "disagree": 0}, "on_each_pair's_order": {"agree": 3, "disagree": 0}, "mean_difference": -22.7, "mean_absolute_difference_as_percent_of_the_mean_size": 3.9, "mean_absolute_difference_in_changes_between_members_as_percent_of_their_mean_size": 1.4}}}, {"quantity": "the barrier on the lowest free path found, in meV per formula unit", "methods_and_checks": ["DFT, from structures that the learned potential PET-MAD proposed. Each semilocal functional has its own relaxations, and any other method is a single point on those of r²SCAN+rVV10. A film is a bulk cell, strained from its own composition's stress-free wurtzite phase. A barrier is its top over the starting state, so it leaves out the larger climb from any lower structure on the way. On a free path the rows of atoms needn't reverse in step, so its barrier depends on the cell's size. The main method is r²SCAN+rVV10. The other methods have only the saddle that is highest in the main one. Barriers have no measured values. The nearest checks against measurements follow, for r²SCAN+rVV10. The steepest slope of a uniform reversal's energy against its polarisation, in stress-free cells, against alloy films' coercive fields: 4.0 times as large on 9 values (mark 50%). This missed our marks. In clamped AlScN it's 6 times. Films switch by nuclei and moving walls. That slope's relative changes, against those of coercive fields: the changes are 39% off; 12 of 14 go the right way. This met our marks."], "members": [{"member": "n = 0 (Ga48N48)", "r²SCAN+rVV10": 148.2, "r²SCAN": 140.0, "PBEsol": 139.1, "LDA": 149.0, "HSE06": 137.2}, {"member": "n = 4 (Ga44La4N48)", "r²SCAN+rVV10": 94.4, "r²SCAN": 86.8, "PBEsol": 88.3, "LDA": 95.8, "HSE06": 83.2}, {"member": "n = 8 (Ga40La8N48)", "r²SCAN+rVV10": 74.1, "r²SCAN": 70.3, "PBEsol": 69.2, "LDA": 73.4, "HSE06": 70.1}, {"member": "n = 16 (Ga32La16N48)", "note": "No value, for a reason that its own record gives."}], "agreement": {"margin": 2.0, "all methods": {"on_each_member's_sign": {"agree": 3, "disagree": 0}, "on_each_pair's_order": {"agree": 3, "disagree": 0}}, "r²SCAN against r²SCAN+rVV10": {"on_each_member's_sign": {"agree": 3, "disagree": 0}, "on_each_pair's_order": {"agree": 3, "disagree": 0}, "mean_difference": -6.53, "mean_absolute_difference_as_percent_of_the_mean_size": 6.2, "mean_absolute_difference_in_changes_between_members_as_percent_of_their_mean_size": 5.9}, "PBEsol against r²SCAN+rVV10": {"on_each_member's_sign": {"agree": 3, "disagree": 0}, "on_each_pair's_order": {"agree": 3, "disagree": 0}, "mean_difference": -6.7, "mean_absolute_difference_as_percent_of_the_mean_size": 6.3, "mean_absolute_difference_in_changes_between_members_as_percent_of_their_mean_size": 5.7}, "LDA against r²SCAN+rVV10": {"on_each_member's_sign": {"agree": 3, "disagree": 0}, "on_each_pair's_order": {"agree": 3, "disagree": 0}, "mean_difference": 0.5, "mean_absolute_difference_as_percent_of_the_mean_size": 0.9, "mean_absolute_difference_in_changes_between_members_as_percent_of_their_mean_size": 2.8}, "HSE06 against r²SCAN+rVV10": {"on_each_member's_sign": {"agree": 3, "disagree": 0}, "on_each_pair's_order": {"agree": 3, "disagree": 0}, "mean_difference": -8.73, "mean_absolute_difference_as_percent_of_the_mean_size": 8.3, "mean_absolute_difference_in_changes_between_members_as_percent_of_their_mean_size": 9.7}}}, {"quantity": "the polarisation that reverses by the layered hexagonal structure, in μC/cm²", "methods_and_checks": ["DFT, from structures that the learned potential PET-MAD proposed. Each semilocal functional has its own relaxations, and any other method is a single point on those of r²SCAN+rVV10. A film is a bulk cell, strained from its own composition's stress-free wurtzite phase. The nearest checks against measurements follow, for r²SCAN+rVV10. The polarisation, against the remanent one of AlScN, AlBN, AlYN, AlGdN, GaScN and ZnMgO films: 7% off on 15 values (mark 10%); the changes are 37% off; 6 of 6 go the right way. This met our marks."], "members": [{"member": "n = 0 (Ga48N48)", "r²SCAN+rVV10": 147.3, "r²SCAN": 146.3, "PBEsol": 146.5, "LDA": 150.0}, {"member": "n = 4 (Ga44La4N48)", "r²SCAN+rVV10": 139.8, "r²SCAN": 138.7, "PBEsol": 139.3, "LDA": 142.5}, {"member": "n = 8 (Ga40La8N48)", "r²SCAN+rVV10": 133.6, "r²SCAN": 132.5, "PBEsol": 133.2, "LDA": 136.3}, {"member": "n = 16 (Ga32La16N48)", "note": "No value, as the reversed state had 1 of its 24 columns turn back."}], "agreement": {"margin": 0.3, "all methods": {"on_each_member's_sign": {"agree": 3, "disagree": 0}, "on_each_pair's_order": {"agree": 3, "disagree": 0}}, "r²SCAN against r²SCAN+rVV10": {"on_each_member's_sign": {"agree": 3, "disagree": 0}, "on_each_pair's_order": {"agree": 3, "disagree": 0}, "mean_difference": -1.07, "mean_absolute_difference_as_percent_of_the_mean_size": 0.8, "mean_absolute_difference_in_changes_between_members_as_percent_of_their_mean_size": 0.7}, "PBEsol against r²SCAN+rVV10": {"on_each_member's_sign": {"agree": 3, "disagree": 0}, "on_each_pair's_order": {"agree": 3, "disagree": 0}, "mean_difference": -0.567, "mean_absolute_difference_as_percent_of_the_mean_size": 0.4, "mean_absolute_difference_in_changes_between_members_as_percent_of_their_mean_size": 2.9}, "LDA against r²SCAN+rVV10": {"on_each_member's_sign": {"agree": 3, "disagree": 0}, "on_each_pair's_order": {"agree": 3, "disagree": 0}, "mean_difference": 2.7, "mean_absolute_difference_as_percent_of_the_mean_size": 1.9, "mean_absolute_difference_in_changes_between_members_as_percent_of_their_mean_size": 0.0}}}]}